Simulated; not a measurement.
{"formula": "Sr2ZnAsN", "space_group": "P2_1/m", "property": "surface energy and band edges", "of": {"face": "(1 0 0)", "termination": "SrN, with Sr at 0.15 Å beneath it as cut"}, "method": {"name": "r²SCAN on a slab, with HSE06 for the band edges that are marked so", "program": "dft", "known_error": "In our tests on ten faces, ionisation energies were on average 0.4 eV off in HSE06 and 0.8 in r²SCAN, and up to 1.1 and 1.7 too low (MgO), and seven faces' affinities 0.3 and 0.4 eV off on average, and up to 0.9 and 1.2; the surface energy is untested."}, "notes": ["The band edges are the crystal's own, and leave out the face's states in the gap.", "The cut breaks 5.8 Sr–As (3.34 Å) and 5.8 Sr–N (2.48 Å) bonds per nm², for the two new faces together.", "The slab is bare and stoichiometric. A learned potential (PET-OMat) chose its cut and starting positions, from which r²SCAN relaxed it, with its middle held. A reconstruction may have been missed."], "caution": "Some of these results are doubtful; see the notes after them.", "structure": {"cell": {"a": 6.885, "b": 4.024, "c": 8.589, "beta": 108.11}, "sites": [["Sr", "2e", 0.1851, 0.25, 0.3767], ["Sr", "2e", 0.2015, 0.25, 0.9665], ["Zn", "2e", 0.5355, 0.25, 0.751], ["As", "2e", 0.6789, 0.25, 0.3008], ["N", "2e", 0.8265, 0.25, 0.8278]], "relaxed_in": "r²SCAN", "starting_structure": "a calculated one from the Alexandria database", "slab": {"atoms": 30, "thickness_A": 19.6, "surface_cell": {"a": 4.02, "b": 8.59, "gamma": 90.0}}}, "values": {"surface_energy_J_per_m2": 0.63, "ionisation_energy_eV": 2.23, "electron_affinity_eV": 1.14, "ionisation_energy_hse06_eV": 2.51, "electron_affinity_hse06_eV": 1.0, "gap_at_face_eV": 0.87, "empty_surface_states_below_conduction_bottom_eV": 0.23, "tensile_surface_stress_averaged_over_directions_N_per_m": 1.3, "outer_atoms_move_out_from_slab_middle_A": {"Sr": -0.06, "N": -0.06}}, "ground_state": {"method": "r²SCAN", "program": "dft", "energy_above_hull_meV_per_atom": 0, "magnetic_order": "none"}, "notes_on_the_results": {"notes": ["The lowest of the face's empty states lies only 1.37 eV under the vacuum level, and so may reach well outside the face.", "The remaining notes are on the crystal's structure and ground state.", "At its size, the gap in r²SCAN is typically 20 to 40% too narrow, by our tests, and can be under half the real one."]}, "run_times": {"this_property": ["The learned potential PET-OMat, first guess at the structure, which DFT may not use (10 atoms): 11 s on 4 vCPUs (AMD EPYC).", "The learned potential PET-OMat, screening and relaxations of candidate slabs, 3 runs (at most 128 atoms): from 31 s (1 face) to 3.8 min (14 faces) on 16 vCPUs (AMD EPYC), summing to 5.3 min.", "r²SCAN relaxation in a fixed cell, 6 runs (cell with vacuum): from 12 s (20 atoms, 12 k-points, 4 steps) to 38 s (40 atoms, 18 k-points, 4 steps) on 16 vCPUs (AMD EPYC), summing to 2.2 min.", "r²SCAN single point, 6 runs (cell with vacuum): from 11 s (20 atoms, 28 k-points) to 35 s (30 atoms, 28 k-points) on 16 vCPUs (AMD EPYC), summing to 2.2 min.", "r²SCAN single point, 6 runs: from 16 s (20 atoms, 8 k-points, cell with vacuum) to 36 s (30 atoms, 8 k-points, cell with vacuum) on 4 vCPUs (AMD EPYC), summing to 2.1 min.", "r²SCAN single point with band energies, 3 runs (cell with vacuum): from 31 s (30 atoms, 35 k-points, bands at 26 k-points) to 50 s (40 atoms, 28 k-points, bands at 21 k-points) on 16 vCPUs (AMD EPYC), summing to 2.2 min.", "r²SCAN single point with band energies, 2 runs (10 atoms, bands at 1 k-point): 10 s (45 k-points) and 11 s (72 k-points) on 4 vCPUs (AMD EPYC).", "HSE06 single point with band energies (10 atoms, 72 k-points, bands at 1 k-point): 16 s on 16 vCPUs (AMD EPYC).", "HSE06 single point, 3 runs (cell with vacuum): from 33 s (20 atoms, 8 k-points) to 73 s (30 atoms, 8 k-points) on 16 vCPUs (AMD EPYC), summing to 2.3 min.", "Together these used 4.1 vCPU-hours.", "These runs were for 3 cuts of its faces together."]}}